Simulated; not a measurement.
{"formula": "Ag3PSe4", "space_group": "Pmn2_1", "property": "Raman spectrum", "method": {"name": "harmonic modes at Γ, from force constants, Born charges and Raman tensors by perturbation theory in r²SCAN, with Placzek's formula for a powder's areas at 532 nm and 300 K, off resonance", "program": "The DFT code, with our own scripts for the modes, their symmetries and their areas", "known_error": "In our tests on 40 insulators, half of 110 measured Raman lines were met within 1.4%, and nine in ten within 7%; the line of largest area was the one that is measured strongest in 8 of 10 crystals (whose spectra we took from memory), and no efficiency was set against a measured one."}, "notes": ["Strongest means of largest area. Widths aren't calculated, and a narrow line may stand taller.", "Polar modes are given at their transverse frequencies, with only the Raman area that is scattered near those. Their longitudinal and oblique waves scatter at other frequencies, and are left out of the lines, the total and the shares.", "Stability away from Γ wasn't calculated.", "The remaining notes are on the crystal's structure and ground state.", "r²SCAN puts Cu's and Ag's filled d levels too high, so such a compound's gap is typically 0.6 to 1.1 eV too narrow, and can close."], "caution": "Some of these results are doubtful; see the notes after them.", "values": {"lines_allowed_by_symmetry": 45, "strongest_line_cm-1": 218, "strongest_line_percent_of_area": 47, "strongest_line_efficiency_1e-9_per_cm_per_sr": 13000, "total_efficiency_1e-9_per_cm_per_sr": 27000, "lines": [{"frequency_cm-1": 18, "symmetry": "A2", "area_percent_of_strongest": null, "kinetic_energy_and_motion": "Se 52%, Ag 46%"}, {"frequency_cm-1": 52, "symmetry": "A1", "area_percent_of_strongest": 11, "kinetic_energy_and_motion": "Ag 77%, Se 20%"}, {"frequency_cm-1": 57, "symmetry": "A1", "area_percent_of_strongest": 7, "kinetic_energy_and_motion": "Ag 82%, Se 17%"}, {"frequency_cm-1": 120, "symmetry": "A1", "area_percent_of_strongest": 6, "kinetic_energy_and_motion": "Se 75%, Ag 23%; stretches Ag–Se"}, {"frequency_cm-1": 153, "symmetry": "B1", "area_percent_of_strongest": 7, "kinetic_energy_and_motion": "Se 89%; bends PSe₄ groups"}, {"frequency_cm-1": 167, "symmetry": "A2", "area_percent_of_strongest": 6, "kinetic_energy_and_motion": "Se 86%; stretches Ag–Se"}, {"frequency_cm-1": 171, "symmetry": "A1", "area_percent_of_strongest": 24, "kinetic_energy_and_motion": "Se 84%; bends PSe₄ groups"}, {"frequency_cm-1": 189, "symmetry": "A1", "area_percent_of_strongest": 7, "kinetic_energy_and_motion": "Se 82%, Ag 17%; bends PSe₄ groups"}, {"frequency_cm-1": 218, "symmetry": "A1", "area_percent_of_strongest": 100, "kinetic_energy_and_motion": "Se 100%; stretches P–Se symmetrically"}, {"frequency_cm-1": 417, "symmetry": "B2", "area_percent_of_strongest": "<1", "kinetic_energy_and_motion": "P 85%; stretches P–Se antisymmetrically"}], "other_lines_cm-1": [26, 29, 33, 38, 42, 44, 46, 49, 54, 59, 59, 67, 90, 94, 96, 109, 110, 114, 124, 126, 129, 139, 142, 156], "optical_modes_by_where_symmetry_allows_them": {"Raman": "10A2", "Raman and infrared": "13A1 + 9B1 + 13B2"}, "mean_electronic_permittivity": 8.22}, "structure": {"cell": {"a": 7.957, "b": 7.346, "c": 6.675}, "sites": [["Ag", "2a", 0, 0.1626, 0], ["Ag", "4b", 0.2045, 0.2793, 0.3771], ["P", "2a", 0, 0.7986, 0.4069], ["Se", "2a", 0, 0.0644, 0.5688], ["Se", "2a", 0, 0.811, 0.0736], ["Se", "4b", 0.225, 0.6372, 0.5024]], "relaxed_in": "r²SCAN", "starting_structure": "a calculated one from the Materials Project"}, "ground_state": {"method": "r²SCAN", "program": "dft", "energy_above_hull_meV_per_atom": 2, "magnetic_order": "none"}, "notes_on_the_results": {"notes": ["Of the 45 lines, 10 are described in full, and 11 of the highest aren't listed at all. What is described has about 79% of the area, and takes in the 8 strongest above 50 cm⁻¹.", "Its lines under 50 cm⁻¹ aren't counted among the strongest, in the shares or in the efficiencies. They lie close to the laser's own line, and their areas go nearly as the inverse square of an unsure frequency. As calculated, and in percent of the strongest line above 50 cm⁻¹, those areas are 4 at 18, 3 at 26, under 1 at 29, under 1 at 33, 8 at 38, 3 at 42, under 1 at 44, 2 at 46 and 5 at 49 cm⁻¹.", "With a least direct gap of only 0.97 eV in r²SCAN, the Raman strengths are rough, and in our test a gap of 1.2 eV gave ZnO the wrong strongest line. They grow fast as a gap narrows, so any error in the gap shows in them, and a laser of 2.33 eV that is near the real gap, or above it, gives other strengths, by resonance.", "The lowest frequency is too near zero to tell whether the crystal would distort, since for such a vibration a real one under 20 cm⁻¹ can't be told from an imaginary one.", "The remaining notes are on the crystal's structure and ground state.", "The crystal's relaxation moved far from the starting structure."]}, "run_times": {"this_property": ["r²SCAN DFPT Γ-point phonons, permittivity and Born charges with their ground state (16 atoms, 72 k-points, 1,200-point k-mesh for the field's response in a reduced basis): 45 min on 16 vCPUs (Intel Xeon).", "r²SCAN DFPT Raman tensors and χ⁽²⁾ with their ground state (16 atoms, 36 k-points, 8×8×8 k-mesh for the field's response in a reduced basis): 49 min on 16 vCPUs (AMD EPYC).", "Together these used 25 vCPU-hours."]}}